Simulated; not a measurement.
{"formula": "NdB3O6", "space_group": "C2/c", "property": "point defect", "of": {"defect": "interstitial O"}, "method": {"name": "DD-RSH-CAM supercell at one k-point, with the atoms held where r²SCAN left them after a search in PBEsol, and corrected for its size", "program": "VASP 6.6.1, with our DFT code for the band gap and the permittivities, and pydefect 0.10.1 for the correction"}, "notes": ["Charges from 0 to −2 were calculated, in a supercell of 80 atoms whose images lie 9.8 Å apart. There, at one mean-value k-point, away from Γ, VASP relaxed nine defect structures with PBEsol, and then, with r²SCAN, the best at each charge that the defect held. A relaxation stops, often at its first step in the second functional, once it is predicted to gain under 4 meV more in the first or 8 meV in the second, and that gain is counted. One that runs out of steps may have up to 50 meV left. The size correction (after Kumagai and Oba) uses a static permittivity of 7.7 to 8.6 by axis.", "Only its likeliest places were calculated, so a lower one may have been missed. Only the nearest neighbours are listed, so longer bonds may be left out.", "In our tests on nine oxides of Zn, Cd or main-group metals, DD-RSH-CAM's gap was always wider than the measured one, by 0.7 eV on average. So this gap may be too wide, and levels may lie nearer one edge or both than is given.", "The remaining notes are on the crystal's structure and ground state.", "A real form can lie above another if it is made at high pressure or temperature. DFT can also misrank two forms, as r²SCAN puts rutile above anatase, and hcp Co above bcc.", "Nd is calculated as trivalent, with its 4f electrons held in the core, so their moment and levels are left out. Its PAW file is pslibrary's, regenerated with an added f projector that was set by agreement with VASP.", "The gap in r²SCAN is usually too narrow, but the 4f levels that are left out, above all Pr's and Tb's, can really lie inside a wide gap, and make the real one narrower still."], "caution": "Some of these results are doubtful; see the notes after them.", "values": {"host_band_gap_eV": 9.58, "stable_charges": [0, -2], "further_charges_may_be_stable": true, "transition_levels": [{"charges": "0/-2", "above_valence_band_eV": 3.59, "below_conduction_band_eV": 5.99}]}, "structure": {"cell": {"a": 9.8, "b": 8.102, "c": 6.37, "beta": 126.56}, "sites": [["Nd", "4e", 0, 0.1984, 0.25], ["B", "4e", 0, 0.7791, 0.25], ["B", "8f", 0.2254, 0.433, 0.0839], ["O", "8f", 0.1022, 0.3123, 0.9926], ["O", "8f", 0.1056, 0.1118, 0.712], ["O", "8f", 0.2006, 0.4121, 0.5009]], "relaxed_in": "r²SCAN", "starting_structure": "a measured one from the Crystallography Open Database"}, "ground_state": {"method": "r²SCAN", "program": "our DFT code", "energy_above_hull_meV_per_atom": 11, "magnetic_order_without_4f_moments": "none"}, "notes_on_the_results": {"notes": ["VASP then ran DD-RSH-CAM on three of the defect's structures and on the perfect cell, with the atoms held. Those are the states that were stable in r²SCAN or might become so, and the hybrid hasn't tested any other charge. The valence-band top is the perfect cell's highest level, moved by r²SCAN's step from its k-point to the true top, and the gap of 9.6 eV is DD-RSH-CAM's by our DFT code. The 4f electrons of Nd are held in the core, so any band edge, level or trapping that they would bring is left out. DD-RSH-CAM's share of exact exchange falls from 100% at short range to 32% at long range, which is the inverse of the crystal's electronic permittivity, and is half way between at 0.3 Å.", "As the Fermi level rises through the gap, the defect's charge goes from 0 to −2. (0/−2) lies 3.59 eV above the valence-band top and 5.99 eV below the conduction-band bottom. It takes more than one electron at once, but there the charge −1 lies 0.03 eV higher, so near that a negative U isn't shown. No positive state was found to be stable in the gap.", "Counting from the valence-band top, the study from r²SCAN's energies, in HSE06's gap of 7.4 eV, has (0/−1) at 1.98 eV; (−1/−2) at 2.20 eV. That puts (0/−1) 5.40 eV and (−1/−2) 5.18 eV below HSE06's conduction-band bottom.", "At a charge of −2, it has 2 B at 1.45 to 1.49 Å, and one O atom has moved 0.8 Å away from it. At a charge of 0, it has 1 B at 1.51 Å and 1 O at 1.53 Å, and one O atom has moved 0.8 Å away from it.", "At a charge of 0, DD-RSH-CAM leaves a force of 1.7 eV/Å, net of any in the perfect cell, on an atom, so that state might gain up to some tenths of an eV by relaxing.", "No run was made at a positive charge, since the search stops where PBEsol shows no level of the defect's own for more holes, so such a state isn't ruled out.", "The remaining notes are on the crystal's structure and ground state.", "The crystal lies 11 meV per atom above another structure of this formula, one from the Materials Project in space group Pnma."], "on_the_method": {"known_error": "This sort of defect wasn't checked systematically, but donors' levels deeper than 0.1 eV were 0.4 eV from measured ones on average, and anion vacancies' 0.2 eV."}}, "run_times": {"this_property": ["Our DFT code, r²SCAN DFPT permittivity and Born charges with their ground state (20 atoms, 48 k-points): 57 s on 16 vCPUs (AMD EPYC).", "Our DFT code, RPA@r²SCAN dielectric matrix at one q-point with its ground state (20 atoms, 3 k-points, 847 empty bands, 150 eV screening cutoff): 12 s on 16 vCPUs (Intel Xeon).", "Our DFT code, DD-RSH-CAM single point (20 atoms, 3×3×3 k-mesh): 32 s on 16 vCPUs (Intel Xeon).", "Our DFT code, DD-RSH-CAM's screened stand-in single point with band energies (20 atoms, 3×3×3 k-mesh, bands at 5 k-points): 79 s on 16 vCPUs (Intel Xeon).", "Our DFT code, r²SCAN single point (20 atoms, 48 k-points): 6 s on 4 vCPUs (AMD EPYC).", "Our DFT code, HSE06 single point with band energies (20 atoms, 3×3×3 k-mesh, bands at 5 k-points): 58 s on 16 vCPUs (AMD EPYC).", "Our DFT code, r²SCAN single point with band energies (20 atoms, 100 k-points, bands at 4 k-points): 16 s on 4 vCPUs (AMD EPYC).", "Our DFT code, r²SCAN DFPT Γ-point phonons, permittivity and Born charges with their ground state (20 atoms, 48 k-points): 4.6 min on 16 vCPUs (AMD EPYC).", "pydefect, finite-size charge corrections, 8 runs: 1 to 3 s each on 4 vCPUs, summing to 16 s.", "Its runs, timed or not, include those on the perfect crystal, and the semilocal search for the defect's structures."]}}